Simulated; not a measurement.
{"formula": "Ni4InSn6", "space_group": "I-42m", "property": "Bader charges", "method": {"name": "r²SCAN, with Bader's analysis of the density", "program": "our DFT code", "known_error": "In our tests on over 100 crystals, our DFT code's and VASP's mean charges of an element differed by 0.01 e in the median, and by about 0.3 e at most, in perchlorates, where our DFT code's match a calculation with all the electrons."}, "notes": ["A Bader charge is not an oxidation state: in a salt it's usually smaller, and in an alloy it also counts how the atoms share the space.", "Our own script averages the atoms' charges, and gives any maximum of the density on a bond between two like atoms of a non-metal or metalloid to those atoms.", "Electrons between the atoms, as in an electride, count as an atom's unless the density has a maximum there.", "The values leave out spin–orbit coupling.", "The remaining notes are on the crystal's structure and ground state.", "r²SCAN puts grey tin, the reference for Sn, about 0.1 eV per atom too far below white tin, the metal (against the real difference in Mehl et al., arXiv:2010.07168). So a metal's formation energy can be about 0.1 eV too high for each Sn atom, as our fit to measured intermetallics also finds, with a wide scatter. That changes its energy above the hull only where elemental Sn is a competing phase."], "structure": {"cell": {"a": 6.769, "c": 9.365}, "sites": [["Ni", "8i", 0.1728, 0.1728, 0.4268], ["In", "2a", 0, 0, 0], ["Sn", "4c", 0, 0.5, 0], ["Sn", "8i", 0.1657, 0.1657, 0.7143]], "relaxed_in": "r²SCAN", "starting_structure": "a calculated one from the Alexandria database"}, "values": {"mean_charges_e": {"Ni": -0.38, "In": 0.25, "Sn": 0.21}, "mean_basin_volumes_Å3": {"Ni": 14.1, "In": 22.6, "Sn": 22.6}}, "ground_state": {"method": "r²SCAN", "program": "our DFT code", "energy_above_hull_meV_per_atom": 135, "magnetic_order": "none"}, "run_times": {"this_property": ["Our DFT code, r²SCAN single point with Bader charges (11 atoms, 432 k-points): 85 s on 4 vCPUs (Intel Xeon)."]}}